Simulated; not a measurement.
{"formula": "Sc6SnGe2Se3", "space_group": "C2/m", "property": "Mössbauer parameters", "of": {"nucleus": "119Sn"}, "method": {"name": "r²SCAN", "program": "dft", "known_error": "In our tests its isomer shifts missed 27 measured ones by 0.12 mm/s on average, and its splittings were typically a quarter off, and too large for tin(II)."}, "notes": ["The parameters are for atoms at rest. Velocities are for the γ ray of 23.87 keV. The splitting has the sign of eQVzz, for the excited level's tabulated quadrupole moment Q of −132 mb (Stone, IAEA, INDC(NDS)-0833, 2021).", "The isomer shift is against CaSnO₃ or SnO₂, from the density at the nucleus by a straight line that is fitted to the measured shifts of 27 sites. How well it ranks similar crystals hasn't been tested.", "Spin–orbit coupling is left out, which can move the gradients at and beside Sn. In our tests it moved some heavy elements' by next to nothing, and Bi's in Bi₂Se₃ by over half."], "values": {"sites": {"Sn": {"isomer_shift_mm_per_s": 2.0, "quadrupole_splitting_mm_per_s": -0.75, "Vzz_1e21_V_per_m2": 8.45, "asymmetry": 0.66, "Vzz_axis": "along b"}}}, "structure": {"cell": {"a": 17.261, "b": 3.897, "c": 7.957, "beta": 104.07}, "sites": [["Sc", "4i", 0.1719, 0, 0.5752], ["Sc", "4i", 0.1705, 0, 0.0975], ["Sc", "4i", 0.496, 0, 0.7386], ["Sn", "2a", 0, 0, 0], ["Ge", "4i", 0.3334, 0, 0.666], ["Se", "2c", 0, 0, 0.5], ["Se", "4i", 0.3341, 0, 0.1683]], "relaxed_in": "r²SCAN", "starting_structure": "a calculated one from the Alexandria database"}, "ground_state": {"method": "r²SCAN", "program": "dft", "energy_above_hull_meV_per_atom": 45, "magnetic_order": "none"}, "notes_on_the_results": {"notes": ["At Sn, a coarser mesh of k-points changes the quadrupole splitting by 0.04 mm/s.", "By Löwdin's projections, Sn's valence shell holds 1.46 s and 3.37 p electrons, of which the p orbital along the axis of Vzz holds 1.05 electrons, and the two across it 1.16 each on average. These counts move charge from anions to cations, so they compare only between sites with like neighbours, and to about 0.03 electron. In our tests an imbalance of under 0.2 electron followed the gradient poorly. In a few test crystals an s electron was worth about +3.6 mm/s of shift, and a p electron −0.4."]}, "run_times": {"this_property": ["r²SCAN single point with electric field gradients, 2 runs (12 atoms): 13 s (405 k-points) and 39 s (756 k-points) on 16 vCPUs.", "r²SCAN single point (12 atoms, 405 k-points): 21 s on 16 vCPUs (AMD EPYC).", "Together these used 19 vCPU-minutes."]}}